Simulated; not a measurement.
{"formula": "CaCO3", "space_group": "Pnma", "property": "relaxed structure and ground state", "method": {"name": "r²SCANh", "program": "dft", "in_general": "The crystal is relaxed with density functional theory in a plane-wave PAW code, using r²SCANh, a hybrid of r²SCAN with a tenth of exact exchange, with spin. DFT starts from a learned potential's guess (PET-MAD or PET-OMat) where that lies near the starting structure, and from the starting structure too where the guess goes far. A few collinear magnetic orders are tried wherever a moment survives, and the relaxation keeps the starting symmetry unless such an order lowers it. All this is at 0 K, for perfectly ordered crystals, without zero-point energy, spin–orbit coupling, a Hubbard U or long-range dispersion forces. Here r²SCAN relaxes each crystal first and searches its magnetic orders. r²SCANh then relaxes it again on a coarser k-mesh, and its energy is corrected to the usual mesh by the change that r²SCAN shows between the two. That leaves an error of about 2 meV per atom in an insulator, and up to 20 in a metal. Where both functionals give a crystal no moments and a gap of over 0.15 eV, and r²SCAN shows that the coarser mesh displaces its structure, that is corrected in the same way."}, "structure": {"cell": {"a": 5.689, "b": 4.946, "c": 7.935}, "sites": [["Ca", "4c", 0.2404, 0.25, 0.0849], ["C", "4c", 0.0863, 0.25, 0.7379], ["O", "4c", 0.0966, 0.25, 0.5775], ["O", "8d", 0.0882, 0.0262, 0.8195]], "relaxed_in": "r²SCANh", "starting_structure": "a measured one from the Crystallography Open Database", "before_relaxation": {"space_group": "Pnma", "cell": {"a": 5.743, "b": 4.962, "c": 7.969}, "sites": [["Ca", "4c", 0.2401, 0.25, 0.085], ["C", "4c", 0.0824, 0.25, 0.7381], ["O", "4c", 0.0945, 0.25, 0.5776], ["O", "8d", 0.0873, 0.025, 0.8199]]}}, "values": {"volume_Å3_per_atom": 11.16, "density_g_per_cm3": 2.98, "formation_energy_eV_per_atom": -2.446, "band_gap_eV": 5.92, "least_direct_gap_eV": 5.93, "magnetic_order": "none"}, "measured": ["Measured at an unlisted temperature: a = 5.743 Å, b = 4.962 Å and c = 7.969 Å (Caspi et al., Acta Crystallographica B, 2005; COD 2100187). The relaxed volume is 1.7% smaller. In the measured cell, the relaxed fractional coordinates put every atom within 0.03 Å of its measured place."], "notes_on_the_results": {"notes": ["Relaxed CaCO₃: space group Pnma, 20 atoms in the primitive cell, 11.16 Å³ per atom, 2.98 g/cm³", "Neighbours: Ca has 9 O at 2.40 to 2.64 Å. C has 3 O (1 at 1.27 and 2 at 1.28 Å). O1 has 1 C at 1.27 Å and 3 Ca (1 at 2.40 and 2 at 2.64 Å). O2 has 1 C at 1.28 Å and 3 Ca (1 at 2.44, 1 at 2.51 and 1 at 2.53 Å). The shortest Ca–C distance is 2.89 Å and Ca–Ca 3.87 Å.", "Formation energy: −2.446 eV per atom, from fcc Ca (space group Fm-3m), graphite (space group P6_3/mmc) and O₂ molecules.", "Magnetism: no moments.", "r²SCAN had relaxed the crystal to 11.21 Å³ per atom.", "Band gap (r²SCANh): 5.92 eV, indirect, from a point near k = (0.4, 0, 0) to Γ. The least direct gap is 5.93 eV, at Γ. On this structure r²SCAN's gap is 4.92 eV, and direct. Here k is in the reciprocal axes of the conventional cell."]}, "run_times": {"this_calculation": ["r²SCAN single point, 4 runs (20 atoms): from 3 s (18 k-points) to 21 s (54 k-points, spin-polarised) on 4 vCPUs (AMD EPYC), summing to 45 s.", "r²SCAN relaxation (20 atoms, 54 k-points, 8 steps): 15 s on 16 vCPUs (AMD EPYC).", "r²SCANh relaxation (20 atoms, 18 k-points, 6 steps): 2.0 min on 16 vCPUs (AMD EPYC).", "r²SCAN single point with band energies (20 atoms, 54 k-points, bands at 72 k-points): 8 s on 16 vCPUs (Intel Xeon).", "r²SCAN single point with band energies (20 atoms, 54 k-points, bands at 11 k-points): 6 s on 4 vCPUs (AMD EPYC).", "r²SCANh single point with band energies (20 atoms, 24 k-points, bands at 1 k-point): 29 s on 16 vCPUs (AMD EPYC).", "Together these used 49 vCPU-minutes."]}}